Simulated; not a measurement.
{"property": "XPS core-level shifts at a defect", "host": "diamond", "formula": "C", "space_group": "Fd-3m", "defect": "W on a site of C", "symbol": "W_C(+2)", "charge": 2, "series": ["Core-level shifts of the host's atoms around a guest on a site of C in diamond"], "method": "Every value is calculated by DFT, and not measured, in the plane-wave PAW program VASP 6.6.1. The cell has 216 sites, on a lattice from r²SCAN in our DFT code, with one mean-value k-point, a cutoff of 410 eV and the PAW files C and W_sv. The start is the lowest state of this charge in an earlier search of many sites, shapes and spins, in r²SCAN and HSE06. Its relaxation is in the meta-GGA r²SCAN, as a closed shell. That state's bonds, charges and core levels are used to choose at most three atoms, within 5.5 Å of the defect. On that structure, r²SCAN, the screened hybrid HSE06 and the GGA PBEsol give each one's binding energy as the difference of two total energies (ΔSCF), without and with a whole core hole. Its electron leaves the cell, the valence electrons relax, and the atoms and the other core electrons are held. The hole has no spin, and there is no spin–orbit coupling. Such an energy holds a constant of the PAW file, so only its shift is given, from a reference in the same supercell. Our own code aligns each cell with the perfect one by its far atoms' core levels, and takes out the potential of a charged defect's images, as Kumagai and Oba's point charges (Phys. Rev. B 89, 195205) in the crystal's calculated static permittivity. The warm-ups start from neutral atoms' density, which in a charged cell draws a harmless warning from VASP's mixer (BRMIX).", "definitions": "A positive shift is to a higher binding energy. It's that between two peaks of one sample, with one Fermi level, in the limit of few defects. A defect that moves the Fermi level also moves all the peaks together, which isn't counted. A charged defect's own potential is counted, with no screening by free carriers or by a nearby defect of the other sign. The initial-state part is from the Kohn–Sham core level in the ground state, and the screening part is the rest, which is negative where the electrons screen the hole better than at the reference. The final state is the one that an SCF with a closed shell reached, and there are no satellites, widths or intensities. Few atoms lie beside a dilute defect, so a shift doesn't show that its peak could be seen. A small v is a vacancy.", "lab_check": "This method missed its lab check, whose mark was a mean miss of 25%. On 36 shifts of a host's atom with one or two known bonds changed, r²SCAN's mean miss was 0.63 eV, or 56% of the measured shifts' mean size (59% in HSE06 and 52% in PBEsol). Of the 34 that were measured at 0.3 eV or more, it gave 33 the right sign and 1 almost no shift, but it gave the smaller shift of Si–H in silicon the wrong sign. All are lines of O, C, Si, Ge or As, so no metal's line was checked, and none was measured at a lone defect in a bulk crystal. They are of the same bond at a surface, at an interface or in a film, where its strain, screening and charge differ. Our shift was too large in 13 of the 14 where our defect was charged (mostly O–H), and too small in 15 of the 22 where it was neutral. On 6 shifts between two forms of a guest, mostly in heavily doped or implanted samples, r²SCAN's mean miss was 2.55 eV (89%), with every sign right. Most of that miss is from two shifts in SiO₂ between forms of opposite charge, which it made about 2.5 times too large.", "known_error": "In our tests in r²SCAN, a cell about twice as large moved 35 shifts at 16 charged defects by a mean 0.02 eV (1.5% of their mean size) and at most 0.08, and 12 shifts at 6 neutral ones by a mean 0.04 eV (6%) and at most 0.15, at a deep defect in silicon. A cutoff of 600 eV with harder PAW files for the light elements moved 20 shifts by a mean 0.01 eV (0.7%). Like atoms' core levels in the perfect cells differ by up to 0.04 eV, and mostly by under 0.01, so a shift of under 0.1 eV means little. Searching 47 defects again, with three times the random moves, found a state that was over 0.1 eV lower at 5 of their 154 stable charges (3%), all in oxides.", "notes": ["A list of an atom's neighbours stops at twelve or fourteen, and may skip mere contacts, so more atoms can lie within its range of lengths.", "W's own line isn't given, as this defect is the reference for W's other forms in this crystal.", "With one k-point, atoms that should be alike beside a deep defect in silicon can differ in their places and shifts, and the most shifted of them is the one given. This host has shown the same error."], "lines": [{"line": "C 1s", "atom": "C2", "which": "the C whose bonds the defect changes most, or one of several such, which is on or near a site of its own, 1.8 Å from the nearest part of the defect", "neighbours_in_r²SCAN": "3 C at 1.47 to 1.63 Å and 1 W at 1.82 Å", "against": "the line of C in the perfect crystal", "shift_eV": {"r²SCAN": 1.09, "HSE06": 1.18, "PBEsol": 1.11}, "agreement_between_methods": "The three methods agree on the sign. They span 0.09 eV, or 8% of their mean size.", "parts_in_r²SCAN_eV": {"initial_state": 1.52, "screening": -0.43}, "alignment_and_images_included_in_r²SCAN_eV": 1.36, "reference_sites_in_r²SCAN": [{"neighbours": "4 C at 1.54 Å"}]}, {"line": "C 1s", "atom": "C6", "which": "of the C at and around the defect, the one with the largest initial-state shift, which is on or near a site of its own, 2.2 Å from the nearest part of the defect", "neighbours_in_r²SCAN": "4 C at 1.52 to 1.63 Å and 1 W at 2.18 Å", "against": "the line of C in the perfect crystal", "shift_eV": {"r²SCAN": 2.47, "HSE06": 2.57, "PBEsol": 2.47}, "agreement_between_methods": "The three methods agree on the sign. They span 0.10 eV, or 4% of their mean size.", "parts_in_r²SCAN_eV": {"initial_state": 2.78, "screening": -0.31}, "alignment_and_images_included_in_r²SCAN_eV": 1.34, "reference_sites_in_r²SCAN": [{"neighbours": "4 C at 1.54 Å"}]}], "structure_in_r²SCAN": {"shape": "One W lies 0.52 Å from a 4-fold site of C, with 12 C at 1.82 to 2.68 Å.", "largest_force_eV_per_Å": 0.02, "triplet_above_the_closed_shell_at_this_structure_and_k_point_eV": 2.06, "nearest_and_most_shifted_atoms": {"columns": "atom, x, y and z (Å from the defect's middle), and initial-state shift (eV; C 1s) from its own site in the perfect crystal, or for one of the defect's own atoms from its reference", "rows": ["W1 0.000 0.000 0.000 –", "C2 1.505 0.729 0.729 +1.52", "C3 -0.730 0.729 -1.505 +1.51", "C4 -0.730 -1.506 0.729 +1.51", "C5 1.202 -1.203 -1.203 +1.00", "C6 0.330 1.526 1.526 +2.78", "C7 -1.526 1.525 -0.331 +2.77", "C8 -1.526 -0.331 1.526 +2.77", "C9 -0.580 2.403 0.579 +2.38", "C10 -0.580 0.579 2.403 +2.38", "C11 -2.404 0.579 0.579 +2.38", "C12 2.174 1.541 -0.304 +1.71", "C13 2.174 -0.304 1.541 +1.71", "C14 0.303 1.541 -2.175 +1.71", "C15 0.303 -2.175 1.542 +1.71", "C16 -1.542 -0.304 -2.175 +1.71", "C17 -2.397 2.397 -1.228 +1.77", "C18 -2.397 -1.228 2.397 +1.77"]}, "primitive_cell_Å": ["0.0000 1.7799 -1.7799", "-1.7799 -1.7799 0.0000", "0.0000 1.7799 1.7799"], "supercell_matrix": [[-3, 0, 3], [-3, 0, -3], [-3, -6, -3]], "nearest_image_Å": 10.7}, "run_times": ["r²SCAN relaxation in VASP, with core levels and a triplet's single point (216 atoms): 286 s on 16 vCPUs (AMD EPYC).", "r²SCAN relaxation of the perfect cell in VASP, with core levels and Bader charges (216 atoms): 156 s on 16 vCPUs (AMD EPYC).", "r²SCAN single point in VASP, and its Bader charges in critic2 (216 atoms): 141 s on 16 vCPUs (AMD EPYC).", "r²SCAN single points without a core hole and with each, in VASP, from a semilocal warm-up, 2 runs (216 atoms): 201 to 488 s each on 16 vCPUs (AMD EPYC).", "HSE06 single point without a core hole, in VASP, from a semilocal warm-up, 2 runs (216 atoms): 385 to 404 s each on 16 vCPUs (AMD EPYC).", "HSE06 single point with a core hole, in VASP, from a semilocal warm-up, 3 runs (216 atoms): 319 to 689 s each on 16 vCPUs (AMD EPYC).", "PBEsol single points without a core hole and with each, in VASP, from a semilocal warm-up, 2 runs (216 atoms): 156 to 247 s each on 16 vCPUs (AMD EPYC).", "PBEsol single point without a core hole, in VASP, from a semilocal warm-up (216 atoms): 80 s on 16 vCPUs (AMD EPYC)."]}